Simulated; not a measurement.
{"formula": "Co2HfSi", "space_group": "Cmcm", "property": "magnetic ground state among collinear orders", "method": {"name": "r²SCAN", "program": "dft", "known_error": "On insulators without a U in our tests, it told rightly whether a magnet has a net moment or is an antiferromagnet in 124 of 135, missed measured ordered moments by 0.4 μB on average, and gave an order to 9 of 22 that really have none. Its competing phases and elements may have used any of our builds. Put on one zero, their energies agreed within 0.13 meV per atom in nine of ten, but about one magnetic run in fifty ended in another state."}, "notes": ["The moments are spins alone, and a site's is that within a sphere whose radius is about 0.4 of its atom's shortest bond.", "The values with spin–orbit coupling rest on a further run, with no atom moved and the spins started along c. All the others leave it out.", "r²SCAN puts the magnetic metals Cr, Fe and Co too low in energy beside many of their compounds, so one that has been made can seem unstable, most of all where that element is among its competing phases."], "caution": "Some of these results are doubtful; see the notes after them.", "structure": {"cell": {"a": 3.189, "b": 9.952, "c": 6.793}, "sites": [["Co", "8f", 0, 0.1405, 0.0478], ["Hf", "4c", 0, 0.4632, 0.25], ["Si", "4c", 0, 0.7382, 0.25]], "relaxed_in": "r²SCAN", "starting_structure": "a calculated one from the Alexandria database"}, "values": {"magnetic_order": "antiferromagnetic", "kind_of_order_is_decided_in_this_method": true, "net_moment_μB_per_formula_unit": 0.0, "site_moments_μB": {"Co": [1.24, -1.24]}, "with_spin_orbit": {"sizes_of_spin_moments_μB": {"Co": 1.24}}, "without_it_on_the_same_k_points": {"sizes_of_spin_moments_μB": {"Co": 1.24}}, "list_of_orders": [{"order": "the ground state's order (spins opposed in all of the Co–Co pairs at 2.75 Å, all at 2.78 Å and all at 2.87 Å)", "energy_meV_per_magnetic_atom": -121}, {"order": "spins opposed in all of the Co–Co pairs at 2.75 Å, all at 2.78 Å and none at 2.87 Å", "energy_meV_per_magnetic_atom": -107}, {"order": "spins opposed in all of the Co–Co pairs at 2.75 Å, none at 2.78 Å and none at 2.87 Å", "energy_meV_per_magnetic_atom": -51}, {"order": "spins opposed in none of the Co–Co pairs at 2.75 Å, all at 2.78 Å and all at 2.87 Å (1.0 μB on Co)", "energy_meV_per_magnetic_atom": -40}, {"order": "parallel spins (1.0 μB on Co)", "energy_meV_per_magnetic_atom": 0}]}, "ground_state": {"method": "r²SCAN", "program": "dft", "energy_above_hull_meV_per_atom": 50}, "notes_on_the_results": {"notes": ["By their coarse meshes of k-points, the list's energies can be several meV off.", "Spins are opposed in all of the Co–Co pairs at 2.75 Å and in all at 2.78 Å.", "This is the lowest state found from 28 collinear starts. The list's distances and energies, per Co, are from rougher runs with fewer k-points, on one structure close to the final one. With the two compared states relaxed and with the full k-points, this state lies 111 meV per Co below parallel spins. The list leaves out further states, from +22 up.", "Parallel spins gain 8.0 meV per Co when they are relaxed from the opposed order's symmetrised structure and larger moments. That shifts atoms by up to 0.09 Å, and the gain includes any tilts or other moves that come with it. The comparison of the orders is with that state.", "Calculated moments can open a gap as narrow as this crystal's in one that is really a metal, as r²SCAN's do in TaSe₂, though a real gap may also be wider."]}}